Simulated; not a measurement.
{"formula": "GaCrNbO6", "space_group": "P4_2nm", "property": "Bader charges", "method": {"name": "r²SCAN+U (U = 1 eV on Cr), with Bader's analysis of the density", "program": "our DFT code", "known_error": "In our tests on over 100 crystals, our DFT code's and VASP's mean charges of an element differed by 0.01 e in the median, and by about 0.3 e at most, in perchlorates, where our DFT code's match a calculation with all the electrons."}, "notes": ["A Bader charge is not an oxidation state: in a salt it's usually smaller, and in an alloy it also counts how the atoms share the space.", "Our own script averages the atoms' charges, and gives any maximum of the density on a bond between two like atoms of a non-metal or metalloid to those atoms.", "The remaining notes are on the crystal's structure and ground state.", "r²SCAN+U can choose the wrong magnetic order, or give one to a crystal that really has none."], "structure": {"cell": {"a": 4.561, "c": 8.978}, "sites": [["Ga", "2a", 0, 0, 0], ["Cr", "2a", 0, 0, 0.3317], ["Nb", "2a", 0, 0, 0.6619], ["O", "4c", 0.1935, 0.1935, 0.1713], ["O", "4c", 0.1969, 0.1969, 0.4977], ["O", "4c", 0.2065, 0.2065, 0.8326]], "relaxed_in": "r²SCAN+U (U = 1 eV on Cr)", "starting_structure": "a calculated one from the Alexandria database"}, "values": {"mean_charges_e": {"Ga": 2.05, "Cr": 2.12, "Nb": 2.92, "O": -1.18}, "mean_basin_volumes_Å3": {"Ga": 7.0, "Cr": 6.8, "Nb": 8.8, "O": 11.8}}, "ground_state": {"method": "r²SCAN+U", "program": "our DFT code", "energy_above_hull_meV_per_atom": 67, "magnetic_order": "ferromagnetic"}, "notes_on_the_results": {"notes": ["The remaining notes are on the crystal's structure and ground state.", "In our tests on oxides of tetravalent or pentavalent Cr, so narrow a gap in r²SCAN with a U was typically a quarter of HSE06's. So it may be several times too narrow, though the only one that we could set against measurement was too wide."]}, "run_times": {"this_property": ["Our DFT code, r²SCAN+U single point with Bader charges (18 atoms, 256 k-points, spin-polarised): 26 s on 16 vCPUs (AMD EPYC)."]}}